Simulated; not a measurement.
{"material": "amorphous C₇₃Si₁₉H₈ at 2.901 g/cm³", "family": "covalent amorphous films", "design": {"base": "C", "second": "Si", "second_percent": 19, "third": "H", "third_percent": 8, "fourth": null, "fourth_percent": 0, "packing": 102}, "nominal_atomic_percent": {"C": 73.0, "H": 8.0, "Si": 19.0}, "method": "One cell of this glass, which learned potentials quenched from the melt and DFT then relaxed. One cell's values scatter about the glass's. Springs hindered gas molecules from forming while it was hot, and where there is Si they also hinder any O from bonding to C or H. The density is an input. So fast a quench leaves far more dangling bonds than a real film has, and the composition may really crystallise or unmix. VASP then calculated the cells in r²SCAN+rVV10 at one k-point, without spin. A cell counts as relaxed if no force is over 0.15 eV/Å. A learned potential proposes how the ions follow a strain or a field, and directions in which it slides are pinned. That can leave one cell's modulus a fifth too high. The moduli are Voigt's averages, an upper bound. Neighbours are counted within 0.4 Å of the sum of their covalent radii but not across four-membered rings, and their means are over the atoms other than hydrogen. The mean bond length averages each kind of bond's median, and leaves out bonds to hydrogen. The formation energy is from the elements' crystals and molecules, whose runs had their own cutoff and k-meshes, with no correction. The electrons' responses are plain r²SCAN's. The spectrum is of independent electrons on a finer mesh, with the empty bands raised by HSE06's shift. The index is at 633 nm, from ε∞ in a finite field, with that spectrum's dispersion. A defect's absorption can pull a cell's index below √ε∞.", "check_against_measurements": {"summary": "Against measurements on deposited films, at their measured densities, this method's mean error, and its root-mean-square error in a change, were: Young's modulus 15% high and 31% (9 cases, and 4 with no value); index 31% high and 76% (10 cases, and 7 with no value); dielectric constant κ 4% low and 23% (13 cases, and 1 with no value). Over amorphous materials of all sorts, they were 1% high and 2% for 50 bond lengths, and 1% high and 13% for 53 coordination numbers. The index did no better than predicting no change. No formation energy or thermal conductivity was compared.", "properties": {"Young's modulus": {"bar": "missed, with an error in a change of 31%, against a bar of 22% and 143% for predicting no change", "least_change_taken_as_resolved": "37%"}, "dielectric constant κ": {"bar": "missed, with an error in a change of 23%, against a bar of 15% and 40% for predicting no change", "least_change_taken_as_resolved": "27%"}, "mean bond length": {"bar": "missed, with an error in a change of 2.7% among films, against a bar of 2% and 22% for predicting no change", "least_change_taken_as_resolved": "4%"}, "mean coordination number": {"bar": "missed, with an error in a change of 13% (15% among films), against a bar of 10% and 69% for predicting no change", "least_change_taken_as_resolved": "17%"}}, "failed": {"refractive index": "an error in a change of 76%, against a bar of 3.5% and 18% for predicting no change"}}, "atoms_in_the_cell": {"C": 76, "H": 8, "Si": 20}, "density_g_per_cm3": 2.901, "youngs_modulus_gpa": 381.723, "mean_coordination": 3.729, "mean_bond_length_angstrom": 1.698, "formation_energy_ev_per_atom": 0.475, "pressure_gpa": 4.983, "bulk_modulus_gpa": 220.894, "shear_modulus_gpa": 157.479, "hse06_gap_between_levels_at_gamma_ev": 0.751, "failures": ["It gave no response to a field. Its ε∞ was very uneven or far too large, as a level in the gap can make it, and is left out."], "structure_from_the_learned_potential": {"cubic_cell_side_angstrom": 9.468, "positions_angstrom": {"C": [[5.429, 5.547, 4.131], [8.847, 0.472, 3.48], [8.384, 7.666, 2.729], [3.863, 2.158, 9.171], [8.07, 1.994, 8.408], [2.17, 7.673, 4.821], [4.273, 6.395, 3.612], [0.001, 8.379, 7.466], [2.31, 2.584, 4.819], [6.131, 8.429, 4.617], [4.009, 8.407, 0.383], [6.053, 6.88, 1.701], [1.65, 5.433, 9.229], [2.629, 6.984, 7.367], [8.212, 9.154, 7.382], [1.436, 7.371, 2.53], [9.273, 9.005, 4.582], [7.935, 5.207, 9.207], [1.485, 4.998, 6.708], [8.337, 6.561, 8.642], [3.073, 1.903, 1.998], [1.846, 9.199, 0.999], [3.15, 3.511, 8.902], [5.143, 4.577, 5.041], [8.926, 0.305, 0.598], [2.736, 1.149, 9.135], [3.156, 5.409, 3.285], [6.792, 1.958, 9.238], [7.312, 7.488, 8.859], [4.744, 7.05, 2.29], [6.325, 9.156, 3.437], [8.022, 1.197, 7.009], [8.888, 3.166, 3.417], [2.746, 6.811, 5.832], [3.486, 4.302, 2.547], [5.703, 9.087, 8.165], [4.398, 2.133, 1.203], [1.633, 3.879, 9.335], [7.108, 8.599, 8.018], [2.516, 8.397, 2.169], [6.861, 5.8, 3.802], [2.587, 3.186, 2.567], [4.368, 5.079, 7.108], [0.41, 8.874, 0.998], [4.804, 8.267, 5.263], [3.857, 6.245, 7.788], [6.336, 3.794, 5.557], [3.765, 7.364, 4.754], [2.627, 8.459, 7.745], [1.889, 5.385, 4.119], [3.77, 7.798, 1.604], [5.551, 4.66, 7.719], [6.525, 3.979, 7.015], [0.026, 7.01, 7.919], [5.257, 0.451, 2.847], [2.587, 1.124, 4.676], [1.349, 6.143, 7.811], [6.682, 1.102, 0.959], [8.485, 1.83, 4.075], [9.073, 7.516, 4.171], [7.709, 9.118, 2.714], [8.703, 3.27, 1.913], [0.139, 7.772, 1.841], [3.805, 4.504, 5.816], [5.236, 8.304, 9.299], [2.852, 9.071, 9.215], [2.041, 1.303, 1.048], [5.452, 1.169, 1.671], [1.321, 9.087, 7.162], [3.236, 3.076, 5.865], [7.704, 0.283, 1.34], [6.181, 7.326, 0.297], [2.468, 5.389, 5.574], [9.256, 1.434, 9.143], [1.212, 6.89, 3.935], [7.295, 6.419, 2.451]], "H": [[0.198, 0.615, 2.777], [8.552, 9.19, 5.375], [4.697, 6.913, 7.938], [7.38, 1.824, 4.14], [7.845, 2.665, 1.646], [6.569, 2.987, 0.115], [6.129, 3.461, 2.734], [7.214, 6.608, 6.388]], "Si": [[8.121, 3.838, 7.957], [5.359, 1.573, 8.147], [4.328, 8.952, 6.882], [7.825, 4.359, 4.501], [5.101, 3.84, 1.722], [7.41, 7.101, 5.031], [8.407, 5.073, 1.509], [4.095, 1.425, 5.782], [0.934, 6.042, 1.339], [3.512, 5.284, 9.388], [3.399, 0.453, 3.16], [1.23, 1.302, 7.933], [2.067, 3.349, 7.407], [5.975, 5.219, 9.467], [6.313, 1.901, 6.059], [0.662, 2.616, 0.819], [9.235, 2.073, 5.827], [9.315, 4.385, 6.198], [1.233, 3.631, 3.742], [1.472, 9.285, 5.32]]}}, "structure_relaxed_by_dft": {"cubic_cell_side_angstrom": 9.468, "positions_angstrom": {"C": [[5.42, 5.55, 4.165], [8.876, 0.469, 3.476], [8.37, 7.657, 2.722], [3.886, 2.158, 9.188], [8.075, 2.001, 8.404], [2.166, 7.659, 4.796], [4.272, 6.404, 3.623], [0.003, 8.39, 7.482], [2.159, 2.546, 4.908], [6.133, 8.434, 4.6], [4.011, 8.411, 0.375], [6.061, 6.883, 1.709], [1.666, 5.449, 9.206], [2.634, 6.989, 7.336], [8.223, 9.167, 7.366], [1.435, 7.348, 2.513], [9.242, 8.984, 4.579], [7.898, 5.215, 9.221], [1.467, 5.017, 6.688], [8.325, 6.562, 8.63], [3.087, 1.92, 1.996], [1.856, 9.192, 0.991], [3.194, 3.506, 8.918], [5.118, 4.548, 5.04], [8.929, 0.288, 0.579], [2.731, 1.161, 9.135], [3.17, 5.413, 3.272], [6.796, 1.975, 9.24], [7.314, 7.503, 8.851], [4.753, 7.059, 2.301], [6.349, 9.16, 3.436], [8.04, 1.226, 7.005], [8.883, 3.179, 3.42], [2.765, 6.802, 5.809], [3.51, 4.302, 2.538], [5.711, 9.106, 8.159], [4.41, 2.105, 1.209], [1.596, 3.865, 9.287], [7.117, 8.617, 8.009], [2.513, 8.385, 2.156], [6.846, 5.792, 3.815], [2.6, 3.2, 2.502], [4.359, 5.095, 7.081], [0.411, 8.868, 0.983], [4.761, 8.37, 5.205], [3.878, 6.272, 7.735], [6.318, 3.765, 5.557], [3.724, 7.377, 4.741], [2.629, 8.46, 7.733], [1.884, 5.396, 4.106], [3.776, 7.801, 1.6], [5.537, 4.653, 7.697], [6.487, 3.932, 7.013], [0.021, 7.008, 7.906], [5.266, 0.45, 2.854], [2.517, 1.106, 4.695], [1.359, 6.149, 7.792], [6.692, 1.102, 0.958], [8.569, 1.832, 4.098], [9.072, 7.5, 4.159], [7.72, 9.113, 2.703], [8.681, 3.274, 1.92], [0.128, 7.734, 1.8], [3.763, 4.476, 5.809], [5.249, 8.334, 9.297], [2.847, 9.067, 9.207], [2.045, 1.29, 1.056], [5.466, 1.157, 1.682], [1.319, 9.075, 7.168], [3.187, 3.05, 5.87], [7.707, 0.269, 1.321], [6.189, 7.372, 0.322], [2.465, 5.376, 5.552], [9.257, 1.44, 9.138], [1.203, 6.879, 3.928], [7.298, 6.416, 2.466]], "H": [[0.229, 0.59, 2.768], [8.51, 9.182, 5.364], [4.706, 6.938, 7.928], [7.467, 1.788, 4.252], [7.819, 2.669, 1.662], [6.577, 2.994, 0.147], [6.111, 3.356, 2.873], [7.231, 6.608, 6.41]], "Si": [[8.095, 3.848, 7.973], [5.372, 1.583, 8.137], [4.322, 8.979, 6.87], [7.805, 4.347, 4.514], [5.165, 3.785, 1.799], [7.407, 7.11, 5.044], [8.415, 5.073, 1.505], [4.079, 1.413, 5.757], [0.929, 6.072, 1.281], [3.545, 5.273, 9.353], [3.422, 0.436, 3.216], [1.221, 1.296, 7.928], [2.076, 3.404, 7.46], [5.928, 5.205, 0.015], [6.335, 1.863, 6.044], [0.655, 2.615, 0.825], [9.346, 2.129, 5.849], [9.261, 4.46, 6.214], [1.246, 3.635, 3.712], [1.451, 9.249, 5.323]]}}, "run_times": ["melt and quenches on learned NEPs in LAMMPS, and an anneal on PET-MAD-S 1.6, 6 runs (104 to 109 atoms): 6,170 to 9,405 s each on 4 vCPUs (AMD EPYC).", "r²SCAN+rVV10 relaxation in VASP, 5 runs (104 to 109 atoms): 436 to 913 s each on 16 vCPUs (AMD EPYC).", "r²SCAN response to a field in VASP, 3 runs (104 atoms): 1,032 to 3,889 s each on 16 vCPUs (AMD EPYC).", "r²SCAN+rVV10 force constants in VASP, 2 runs (104 atoms): 482 to 680 s each on 16 vCPUs (AMD EPYC).", "r²SCAN+rVV10 elastic constants in VASP, 5 runs (104 to 109 atoms): 468 to 1,003 s each on 16 vCPUs (AMD EPYC).", "HSE06 levels in VASP, 4 runs (104 to 109 atoms): 67 to 187 s each on 16 vCPUs (AMD EPYC).", "r²SCAN optical spectrum in VASP, 4 runs (104 to 109 atoms): 290 to 433 s each on 16 vCPUs (AMD EPYC).", "r²SCAN+rVV10 force constants in VASP, with no result: 466 s on 16 vCPUs (AMD EPYC).", "a step, with no result: 7,709 s on 16 vCPUs (AMD EPYC).", "r²SCAN response to a field in VASP, with no result: 45 s on 16 vCPUs (AMD EPYC)."]}